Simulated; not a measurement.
{"film": "amorphous In–Zn oxide (In:Zn = 1:1)", "defect": "one added H", "series": "Added H atoms in amorphous In–Zn oxide (In:Zn = 1:1), from site to site", "method": "Plane-wave PAW DFT in our DFT code, at the one k-point (¼, ¼, ¼) and at the film's own fixed lattice. r²SCAN found the structures, with the middle of a smooth cutoff at 330 eV in the searches and then at 540 eV. HSE06, DD-PBE0 and HISS are single points at those structures, at 510 eV. DD-PBE0 has 1/ε∞ = 0.248 of exact exchange, by the film's calculated ε∞, and HISS is a double range-separated hybrid. An even number of electrons was relaxed without spin, and then tested for a lower magnetic state in r²SCAN, but in the hybrids only at saddles with a narrow gap. \"HSE06, relaxed\" is no single point, but has each structure converged again in HSE06. At each charge DFT relaxed starting structures about the site, and for a full shell that stayed there a learned potential proposed more. The lowest form at the site was taken, which needn't be the lowest in the cell. Where hops were searched, it then settled, step by step, into any lower minimum that it reaches with its electrons kept, either over less than 0.2 eV or, if that minimum is no hop away, by a way no higher than its lowest hop. Values are for the settled form unless they say otherwise. H was searched throughout one sphere, of radius 3.5 Å about an O, so its forms lie at different places. At +1 it's a hydroxyl. At −1 it was searched as H⁻ on metal, and separately as a hydroxyl beside two electrons that metals trap within 4.2 Å of the H, and a level takes the lower of those in each method unless it says otherwise. That second search mostly began by drawing two metals together as the O between them made way. It had no learned potential, hops or settling, so how fast its form arises is unknown, and charge 0 wasn't started from it. A formation energy has the Fermi level at the conduction edge, counts O from ½O₂ and H from ½H₂ at rest, and has Kumagai and Oba's correction for a charge's images. A level (q/q′) is the Fermi level at which those charges tie. Levels are counted from the same method's conduction edge in the perfect cell, with its atoms at rest, so a negative one is in the gap and a positive one in the band. That edge is at Γ, from a 2×2×2 mesh. Electrons that spread over more than a quarter of the atoms are the band's, and give no value. Atoms' shares and charges, lengths and harmonic wavenumbers are r²SCAN's. A free energy adds the ideal gas and three modes for each atom that comes or goes, and no other change in the film's vibrations or edges. To see whether the glass itself had relaxed, each full shell's form was undone, with any missing O put back in the best of up to 25 holes. A form one hop away wasn't, and may include such a gain. It's the end of one of the lowest few hops, and others may end lower. In, Ga and Zn count as bonded to O within 2.65, 2.35 and 2.5 Å, and to H within 2.45, 2.2 and 2.25. A bond to O is broken or made if it passes that by 0.15 Å on both sides. Coordinates are in Å from the O, the vacant site, the H or the middle of two H.", "film's_making": "The film is modelled by 7 cubic, periodic and stoichiometric cells of 162 atoms, with no surface and no hydrogen of their own. A learned potential cooled each from a melt, at 10 K/ps from 1,900 to 700 K, at no pressure. 5 more of this film's cells were dropped for beginning to crystallise. r²SCAN relaxed the cells to zero pressure, though a cube keeps a shear stress of about 1 GPa, and aged them: it put a vacancy (neutral, and +2) or a proton at each O, or a hydride beside each metal atom, relaxed, undid that and relaxed again, and kept any form that was over 0.04 eV lower with no O–O or metal–metal bond. A wider search can still find lower ones. A sputtered or ALD film isn't made so, and its structure may differ.", "known_errors": "At 34 sites r²SCAN's search was repeated with twice the effort and another seed. Of their 60 forms, 49 kept their energy within 0.05 eV. Seven came out lower, by up to 0.4 eV (about 30% of r²SCAN's gap), and four higher, by up to 0.75. Forms in five compositions were relaxed again in cells eight times as large, in r²SCAN at the lower cutoff and with no new search. Some bare vacancies then gave their electrons to the band, and fell by 0.4 to 1.5 eV (30% of r²SCAN's gap or more), so the small cell can hold forms that a film wouldn't. They were all three neutral ones whose filled level lay within 0.3 eV of the conduction edge, three of 13 from there to 0.7, and seven of nine at +1 within 0.6, but none of 13 deeper forms. With electrons kept at the defect, 39 levels moved by 0.05 eV (root mean square; 4% of that gap), and 81 formation energies by 0.06, but 20 others, in which more than five atoms move over 0.5 Å, by 0.18 (15%). At the same structures, 16 r²SCAN levels differed in VASP by 0.04 eV, and 40 formation energies by 0.07 (root mean squares; 3 and 5% of the gap). From each method's conduction edge, 29 levels lay on average 0.57 eV higher in r²SCAN than in the RPA with G₀W₀'s edge, and 0.40 higher in HSE06 (19 and 14% of G₀W₀'s gap). DD-PBE0's and HISS's differed from the RPA's by 2 and 5% of it (root mean squares), though their gaps are 17% wider. Those tests were made before the hydroxyl was searched at −1. With about twice the starts its energy stayed within 0.05 eV at 17 of 24 sites, fell at six, by up to 0.3 eV (about 25% of r²SCAN's gap), and rose at one, by 0.4. A site then also starts from the whole cell's other minima, which lowered about one in eight, by a median of 0.3 eV and up to 1.2. Others may be missed by as much. In cells eight times as large, 20 forms with two electrons trapped beside one H were relaxed again too. Five of the nine whose filled level lay over r²SCAN's conduction edge or within 0.3 eV of it gave them to the band, but none of 11 deeper ones. With their electrons kept, their levels moved by 0.05 eV (root mean square; 3% of r²SCAN's gap). With the hydroxyl, 13 r²SCAN levels differed in VASP by 0.02 eV (2% of the gap), and 11 lay on average 0.57 eV over the RPA's, HSE06's 0.36 over, DD-PBE0's 0.04 under and HISS's 0.06 over (19, 12, 1 and 2% of G₀W₀'s gap). The correction for images puts its whole charge at the H, which by a model of two point charges lowers its level by about 0.02 eV.", "lab_check": "We found no measured thermodynamic level or formation energy of this defect in an amorphous film, so those and their trends with composition are unchecked. r²SCAN and HSE06 make H a shallow donor in crystalline ZnO, In₂O₃ and β-Ga₂O₃, as H or muonium is observed to be, while DD-PBE0 and HISS put its (+1/−1) level 0.3 eV under β-Ga₂O₃'s conduction edge. In dense amorphous InGaZnO₄ each method makes the lowest H⁺ stabler than the lowest H⁻ up to the conduction edge, in all eight cells, and in HSE06 no neutral atom was stable at any of 58 sites, as measured carriers and muons imply. A hydroxyl beside two trapped electrons, which was searched after that check, is stabler than the cell's lowest H⁺ at the edge in one of them in DD-PBE0 and HISS, and in none in r²SCAN or HSE06. With no bar set, H⁻'s filled level there (at the 50 or so sites where it stood out from the valence band) was on average 27% shallower in HSE06 than a measured state that grows with H but may be OH's, and 3 to 6% deeper in HISS and DD-PBE0. Five of hydrogen's harmonic wavenumbers in crystalline ZnO and In₂O₃ were 5.3% from measured ones in r²SCAN (root mean square, with the stretches' anharmonicity taken out), which just misses our bar of 5%. HSE06's gap of amorphous InGaZnO₄ is 21% under measured ones, and DD-PBE0's and HISS's are 8 to 9% over.", "cell": {"atoms": "In36 Zn36 O90", "side_Å": 12.76, "film's_density_g/cm³": 6.32}, "site": "cell 4, site 109, an O that was chosen at random, apart from its cell's others", "cell's_gap_eV": {"r²SCAN": 0.91, "HSE06": 1.94, "DD-PBE0": 2.61, "HISS": 2.85, "HSE06, relaxed": 2.01}, "calculated_static_permittivity_in_the_correction": 14.6, "charges": [{"charge": "+1", "starting_structures": "52, of which 9 went to another place or bonding", "hydrogen_is": "a hydroxyl", "hydrogen": [{"nearest_O_Å": 0.993, "next_O_Å": 1.68, "between_those_O_Å": 2.65, "nearest_O's_metals": "In at 2.15 Å (6 O), In at 2.18 Å (6 O), In at 2.54 Å (6 O)", "Bader_charge_e": 0.62}], "from_the_chosen_site_Å": 3.39, "film's_change": {"furthest_move": "In by 0.77 Å", "move_over_0.5_Å": "1 In and 1 Zn", "bonds_broken": "1 In–O and 1 Zn–O", "bonds_made": "1 In–O and 1 Zn–O"}, "atoms_within_3.5_Å_xyz": "H 0.00 0.00 0.00; O 0.71 -0.30 -0.62; O -1.00 0.24 1.33; In -0.03 2.11 1.51; Zn -1.40 -1.74 1.33; In 0.90 -2.43 -0.85; O 1.89 2.01 0.54; In 1.33 0.63 -2.49; O -2.25 -1.86 -0.40; In 2.97 0.23 0.40; In -1.95 -0.77 -2.20; O 0.30 -2.76 1.35; O -0.69 2.94 -0.64; O -0.79 0.96 -2.92; In -3.06 0.81 0.96; O -3.00 0.80 -1.21; O 2.73 -1.92 0.48", "H's_wavenumbers_cm⁻¹": [3127, 1079, 906], "formation_energy_eV": {"r²SCAN": -1.37, "HSE06": -1.12, "DD-PBE0": -0.83, "HISS": -0.69, "HSE06, relaxed": -1.08}, "of_which_the_images'_correction_in_r²SCAN_eV": 0.1, "to_add_for_a_free_energy_eV": {"for its H, against 0.05 bar of H₂": {"100 °C": 0.43}}}, {"charge": "0", "searched_without": "any start from the hydroxyl beside trapped electrons, which with one electron may be a form too, and the lowest", "starting_structures": "2, of which 1 gave electrons to the conduction band", "hydrogen_is": "H on metal", "hydrogen": [{"nearest_O_Å": 2.157, "its_metals": "Zn at 1.66 Å (4 O), In at 2.22 Å (5 O)", "Bader_charge_e": -0.21}], "from_the_chosen_site_Å": 3.37, "film's_change": {"furthest_move": "Zn by 0.91 Å", "move_over_0.5_Å": "1 Zn and 1 O", "bonds_broken": "2 Zn–O"}, "formation_energy_eV": {"r²SCAN": 2.12, "HSE06": 2.52, "DD-PBE0": 2.52, "HISS": 2.7}}, {"charge": "−1", "searched_as": "H⁻ on metal", "starting_structures": "45, of which 3 went to another place or bonding and 13 gave electrons to the conduction band", "hydrogen_is": "H on metal", "hydrogen": [{"nearest_O_Å": 2.432, "its_metals": "Zn at 1.65 Å (3 O), In at 1.94 Å (5 O)", "Bader_charge_e": -0.45}], "from_the_chosen_site_Å": 3.24, "film's_change": {"furthest_move": "Zn by 0.89 Å", "move_over_0.5_Å": "1 Zn and 1 O", "bonds_broken": "3 Zn–O", "bonds_made": "1 In–O and 1 Zn–O"}, "atoms_within_3.5_Å_xyz": "H 0.00 0.00 0.00; Zn -0.92 0.20 1.35; In 1.27 -1.46 0.08; Zn -1.87 -1.15 -1.01; O 2.39 0.40 0.17; O -0.41 2.20 1.16; O -1.90 0.75 -1.51; O -0.27 -2.35 -1.05; Zn 1.51 1.88 1.13; O -2.38 -1.07 0.85; In -0.75 2.44 -1.03; O 0.46 -1.78 2.18; In 2.26 0.72 -2.16; O 2.12 -1.41 -1.96; O 0.16 0.21 -3.23; O 1.24 2.50 -1.89", "H's_wavenumbers_cm⁻¹": [1512, 1034, 813], "highest_filled_Kohn–Sham_level_with_over_8%_on_H,_where_near_or_over_the_valence_edge_eV": {"r²SCAN": -0.64, "HSE06": -1.54, "DD-PBE0": -2.21, "HISS": -2.33, "HSE06, relaxed": -1.56}, "formation_energy_eV": {"r²SCAN": 1.49, "HSE06": 1.45, "DD-PBE0": 1.14, "HISS": 1.08, "HSE06, relaxed": 1.41}, "of_which_the_images'_correction_in_r²SCAN_eV": 0.1, "to_add_for_a_free_energy_eV": {"for its H, against 0.05 bar of H₂": {"100 °C": 0.33}}}, {"charge": "−1", "searched_as": "a hydroxyl beside two trapped electrons", "starting_structures": "102, of which 82 gave electrons to the conduction band and 5 went to another place or bonding", "hydrogen_is": "a hydroxyl", "hydrogen": [{"nearest_O_Å": 1.022, "next_O_Å": 1.48, "between_those_O_Å": 2.5, "nearest_O's_metals": "Zn at 2.14 Å (4 O), In at 2.19 Å (5 O), In at 2.23 Å (6 O)", "Bader_charge_e": 0.62}], "trapped_electrons": {"of_the_highest_filled_level": "In with 3 O has 25% (and gains 0.74 e), In with 5 O has 10% (and gains 0.30 e)", "closest_of_those_metals": "In–In at 2.93 Å, against 3.85 in the perfect film"}, "from_the_chosen_site_Å": 2.6, "film's_change": {"furthest_move": "O by 1.59 Å", "move_over_0.5_Å": "2 O, 2 Zn and 1 In", "bonds_broken": "2 In–O and 3 Zn–O", "bonds_made": "3 Zn–O"}, "atoms_within_3.5_Å_xyz": "H 0.00 0.00 0.00; O 0.48 -0.90 -0.01; O -0.58 1.36 0.05; Zn -0.28 1.38 2.08; In 1.36 2.06 -0.68; In -0.54 -2.19 -1.45; O -2.14 -0.84 -1.42; Zn 2.60 -1.00 0.26; In 0.26 -2.09 1.87; In -2.21 1.32 -1.43; O -0.28 -0.35 2.99; O 3.04 0.86 0.11; O 1.57 0.96 -2.60; In -3.03 -1.01 0.61; O 1.35 2.33 1.92; O -1.85 -2.68 1.22", "H's_wavenumbers_cm⁻¹": [2530, 1224, 1150], "trapped_electrons'_Kohn–Sham_level_eV": {"r²SCAN": 0.04, "HSE06": -0.44, "DD-PBE0": -1.06, "HISS": -0.87, "HSE06, relaxed": -0.6}, "formation_energy_eV": {"r²SCAN": 0.99, "HSE06": 0.85, "DD-PBE0": 0.56, "HISS": 0.65, "HSE06, relaxed": 0.81}, "of_which_the_images'_correction_in_r²SCAN_eV": 0.07, "to_add_for_a_free_energy_eV": {"for its H, against 0.05 bar of H₂": {"100 °C": 0.42}}, "relaxed_at_+1,_in_r²SCAN_at_the_lower_cutoff": {"over_the_form_given_at_+1_eV": 0.49, "film's_furthest_atom_from_its_first_place_Å": 1.02}}], "level_(+1/−1)_from_the_conduction_edge_eV": {"r²SCAN": 1.18, "HSE06": 0.99, "DD-PBE0": 0.7, "HISS": 0.67, "HSE06, relaxed": 0.95}, "that_level_with_each_form_at_−1_eV": {"searched as H⁻ on metal": {"r²SCAN": 1.43, "HSE06": 1.28, "DD-PBE0": 0.99, "HISS": 0.89, "HSE06, relaxed": 1.25}, "searched as a hydroxyl beside two trapped electrons": {"r²SCAN": 1.18, "HSE06": 0.99, "DD-PBE0": 0.7, "HISS": 0.67, "HSE06, relaxed": 0.95}}, "stable_charge_at_the_conduction_edge,_before_any_hop": {"r²SCAN": "+1", "HSE06": "+1", "DD-PBE0": "+1", "HISS": "+1", "HSE06, relaxed": "+1"}, "those_methods_agree_on_it": true, "notes": ["At charge +1, the film doesn't go back once the defect is undone, but in r²SCAN stays 0.13 eV over where it began.", "At charge 0, in relaxed HSE06, the electrons lie in the conduction band, so there is no value.", "At charge 0, the program warns of gap_may_close in relaxed HSE06.", "At charge 0, relaxing in HSE06 led to another structure, with a move of 2.1 Å, so that has no value.", "In the second form at −1, in r²SCAN, the highest filled level lies over the conduction edge or within 0.3 eV of it, so in a larger cell the band may take its electrons.", "In the second form at −1, the film doesn't go back once the defect is undone, but in r²SCAN stays 0.10 eV over where it began."], "note_on_the_runs": "A run of rough relaxations has up to four, with the time of all and the steps of the longest.", "run_times": ["rough r²SCAN relaxations of a search, in our DFT code, 30 runs (162 to 163 atoms): 51 to 546 s each on 8 vCPUs (AMD EPYC).", "relaxations with a learned potential, and not DFT, 2 runs (163 atoms): 6 s each on one shared H100.", "r²SCAN relaxation and single point, in our DFT code, 6 runs (162 to 163 atoms): 220 to 535 s each on 8 vCPUs (AMD EPYC, Intel Xeon).", "single points in HSE06, DD-PBE0, HISS, with the search for lower states, in our DFT code, 4 runs (162 to 163 atoms): 47 to 176 s each on one H200.", "HSE06 relaxation and single point, in our DFT code, 4 runs (162 to 163 atoms): 29 to 63 s each on one H200.", "r²SCAN force constants by finite differences, in our DFT code, 3 runs (163 atoms): 208 to 459 s each on 8 vCPUs (AMD EPYC, Intel Xeon).", "the molecule H₂ in each method, in our DFT code (2 atoms): 56 s on one H200.", "rough r²SCAN relaxations of a search, in our DFT code, 28 runs (162 to 163 atoms): 192 to 3,136 s each on 4 vCPUs (AMD EPYC, Intel Xeon).", "single points in HSE06, DD-PBE0, HISS, with the search for lower states, in our DFT code (163 atoms): 46 s on one H100.", "HSE06 relaxation and single point, in our DFT code (163 atoms): 24 s on one H100.", "rough r²SCAN relaxations of a search, in our DFT code (162 atoms): 11 s on one H200.", "r²SCAN relaxation and single point, in our DFT code (162 atoms): 17 s on one H200.", "single points in r²SCAN, HSE06, DD-PBE0, HISS, with the search for lower states, in our DFT code (162 atoms): 127 s on one H200.", "single points in HSE06, with the search for lower states, in our DFT code (162 atoms): 40 s on one H200."]}